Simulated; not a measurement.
{"formula": "Ti3ZnGa2", "space_group": "P4/mmm", "property": "magnetic ground state among collinear orders", "method": {"name": "r²SCAN", "program": "dft", "known_error": "On metals with no moment on V to Ni or in an f shell in our tests, it told rightly whether a magnet has a net moment or is an antiferromagnet in 4 of 7, gave moments to 7 of 18 that have no magnetic order, and made weak magnets' moments several times too large. Its competing phases and elements may have used any of our builds. Put on one zero, their energies agreed within 0.13 meV per atom in nine of ten, but about one magnetic run in fifty ended in another state."}, "notes": ["The moments are spins alone, and a site's is that within a sphere whose radius is about 0.4 of its atom's shortest bond.", "A label such as Ti1 counts that element's sites, in the structure's order.", "r²SCAN can give a metal moments that are too large, or that the real one lacks, and can choose the wrong order."], "caution": "Some of these results are doubtful; see the notes after them.", "structure": {"cell": {"a": 2.799, "c": 11.864}, "sites": [["Ti", "1a", 0, 0, 0], ["Ti", "2g", 0, 0, 0.3342], ["Zn", "1d", 0.5, 0.5, 0.5], ["Ga", "2h", 0.5, 0.5, 0.1662]], "relaxed_in": "r²SCAN", "starting_structure": "a calculated one from the Alexandria database"}, "values": {"magnetic_order": "antiferromagnetic", "kind_of_order_is_decided_in_this_method": false, "net_moment_μB_per_formula_unit": 0.0, "site_moments_μB": {"Ti1": [0.07, -0.07], "Ti2": [0.83, -0.83]}, "list_of_orders": [{"order": "the ground state's order (spins opposed in none of the Ti2–Ti2 pairs at 2.80 Å, all at 3.93 Å, none at 3.96 Å and none at 7.93 Å)", "energy_meV_per_magnetic_atom": -1.4}, {"order": "parallel spins", "energy_meV_per_magnetic_atom": 0}, {"order": "spins opposed in none of the Ti2–Ti2 pairs at 2.80 Å, all at 3.93 Å, none at 3.96 Å and all at 7.93 Å", "energy_meV_per_magnetic_atom": 0.6}, {"order": "spins opposed in none of the Ti2–Ti2 pairs at 2.80 Å, none at 3.93 Å, none at 3.96 Å and all at 7.93 Å", "energy_meV_per_magnetic_atom": 4.4}, {"order": "spins opposed in all of the Ti2–Ti2 pairs at 2.80 Å, none at 3.93 Å, none at 3.96 Å and none at 7.93 Å (0.2 μB on Ti)", "energy_meV_per_magnetic_atom": 37}]}, "ground_state": {"method": "r²SCAN", "program": "dft", "energy_above_hull_meV_per_atom": 24}, "notes_on_the_results": {"notes": ["By their coarse meshes of k-points, the list's energies can be several meV off.", "The magnetic order is undecided, since the lowest states are too close to rank with confidence. One of them has a net moment of 1.9 μB per formula unit, and the values are for another. Spins are parallel out to 2.80 Å, and opposed in all of the Ti2–Ti2 pairs at 3.93 Å and in none at 3.96 Å. The spins form (001) layers 3.9 to 7.9 Å apart, two up and two down.", "This is the lowest state found from 15 collinear starts. The list's distances and energies, per magnetic atom, are from rougher runs with fewer k-points, on the structure relaxed from parallel spins. With the full k-points, and relaxed only where that promised a gain, this state lies 2.3 meV per magnetic atom below parallel spins. Relaxing this order promised next to no gain, so its structure is the one to which the parallel start relaxed. The list leaves out further states, from +6.9 up. The atoms that count as magnetic here are 2/3 of the Ti."]}}